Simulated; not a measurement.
{"formula": "Zr5NbN6", "space_group": "C2/m", "property": "orbital make-up of the electronic states", "method": {"name": "r²SCAN, with Löwdin's projections of the states", "program": "our DFT code", "known_error": "In our tests on 61 crystals, our DFT code and VASP agreed within 0.05 eV on a centre and 1 point on a share nine times in ten, but another choice of orbitals often changes a share by 10 to 60% of itself, and typically moves a centre by 0.1 eV, or by 0.3 for an early metal's d and 0.7 for a metal's p."}, "notes": ["Our DFT code projects the states on free atoms' orbitals, made orthogonal by Löwdin's method, and our own script averages over energy, so counts and shares are approximate.", "A shell's centre is the mean energy of the middle 80% of its filled states, over all its element's atoms, and its marks are the means around their 10% and 90% points. Its count includes its share of the bonds, so a formally empty shell has one too.", "What a shell has below the lowest energy that is counted, as in the 2s bands of N, O and F, is left out, so its count can be short.", "Energies are from the Fermi level, and states are counted down to −12 eV. A shell may have gaps between its marks, so its centre is a mean and needn't be a level. Weight in a distant band can pull a mark far out, and the centre too.", "Densities of states are of both spins, and are converged to about 5%, except beside narrow peaks and in dips. Those at the Fermi level are averaged over about 0.1 eV, so beside a steep edge they take in its tail.", "The rest of the states lies in shells that aren't named, such as most elements' outer s, or in no orbital, as between the atoms. Most metals' empty p shells aren't projected on, so their neighbours' counts and shares take in part of that weight."], "values": {"filled_shells": {"Zr 4d": {"electrons_per_atom": 2.4, "centre_eV": -4.54, "lower_mark_eV": -6.9, "upper_mark_eV": -0.7}, "Nb 4d": {"electrons_per_atom": 3.7, "centre_eV": -3.44, "lower_mark_eV": -6.6, "upper_mark_eV": -0.4}, "N 2p": {"electrons_per_atom": 4.1, "centre_eV": -5.48, "lower_mark_eV": -6.9, "upper_mark_eV": -3.6}}, "states_at_the_fermi_level_per_eV_per_atom": 0.33, "mean_states_per_eV_per_atom_in_ranges_from_the_fermi_level": {"−1.5 to 0 eV": 0.27, "−0.3 to 0 eV": 0.3, "0 to 0.3 eV": 0.35, "0 to 1.5 eV": 0.4}, "shares_at_the_fermi_level_percent": {"Zr 4d": 60, "Nb 4d": 19, "N 2p": 17, "the rest": 4}, "states_at_the_fermi_level_per_eV_per_atom_of_its_element": {"Zr 4d": 0.47, "Nb 4d": 0.74, "N 2p": 0.11}}, "structure": {"cell": {"a": 5.585, "b": 9.675, "c": 5.572, "beta": 109.4}, "sites": [["Zr", "2a", 0, 0, 0], ["Zr", "4g", 0, 0.3366, 0], ["Zr", "4h", 0, 0.1656, 0.5], ["Nb", "2d", 0, 0.5, 0.5], ["N", "4i", 0.2473, 0, 0.7516], ["N", "8j", 0.248, 0.1688, 0.2486]], "relaxed_in": "r²SCAN", "starting_structure": "a calculated one from the Alexandria database"}, "ground_state": {"method": "r²SCAN", "program": "our DFT code", "energy_above_hull_meV_per_atom": 44, "magnetic_order": "none"}, "notes_on_the_results": {"notes": ["Within 1.5 eV of the Fermi level the density of states, per eV and atom and averaged over about 0.1 eV, is highest (0.49) at the upper end of that range. Within 1.5 eV of the Fermi level it is lowest (0.19) at the lower end of that range."]}, "run_times": {"this_property": ["Our DFT code, r²SCAN single point with density of states (12 atoms, 448 k-points, 2,548-point k-mesh for the density of states): 47 s on 16 vCPUs (AMD EPYC)."]}}